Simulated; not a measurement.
{"formula": "K3SnSe3", "space_group": "P2_1/c", "property": "electric field gradients and quadrupole couplings", "method": {"name": "r²SCAN+rVV10", "program": "dft", "known_error": "In our tests on 74 crystals, 83 quadrupole couplings of various elements lay typically 10% from the measured ones, and within 25% four times in five, though small ones can be far off."}, "notes": ["The gradients are for atoms at rest. Vzz is the tensor's principal value of largest size. A coupling is the size of eQVzz/h, for the isotope's tabulated quadrupole moment Q (Stone, IAEA, INDC(NDS)-0833, 2021). A site's number counts its element's sites in the structure's order.", "Spin–orbit coupling is left out, which can move the gradients at and beside Sn. In our tests it moved some heavy elements' by next to nothing, and Bi's in Bi₂Se₃ by over half.", "The remaining notes are on the crystal's structure and ground state.", "The gap in r²SCAN+rVV10 is typically 20 to 30% too narrow, by our tests."], "caution": "The crystal's structure or ground state is in some doubt; see the notes after the results.", "values": {"sites": {"K1": {"Vzz_1e21_V_per_m2": 1.94, "asymmetry": 0.76, "Vzz_axis": "at 86° to its shortest bond (to Se)", "isotope": "39K", "quadrupole_coupling_size_MHz": 2.82, "highest_NQR_line_MHz": 1.54}, "K2": {"Vzz_1e21_V_per_m2": -0.83, "asymmetry": 0.56, "Vzz_axis": "at 39° to its shortest bond (to Se)", "isotope": "39K", "quadrupole_coupling_size_MHz": 1.21, "highest_NQR_line_MHz": 0.633}, "K3": {"Vzz_1e21_V_per_m2": -1.72, "asymmetry": 0.65, "Vzz_axis": "towards a neighbouring Se", "isotope": "39K", "quadrupole_coupling_size_MHz": 2.51, "highest_NQR_line_MHz": 1.34}, "Sn": {"Vzz_1e21_V_per_m2": -5.28, "asymmetry": 0.17}, "Se1": {"Vzz_1e21_V_per_m2": 29.7, "asymmetry": 0.03}, "Se2": {"Vzz_1e21_V_per_m2": 31.1, "asymmetry": 0.08}, "Se3": {"Vzz_1e21_V_per_m2": 30.6, "asymmetry": 0.14}}}, "structure": {"cell": {"a": 9.016, "b": 12.736, "c": 8.868, "beta": 115.48}, "sites": [["K", "4e", -0.0001, 0.1632, 0.0144], ["K", "4e", 0.2267, 0.5692, 0.2112], ["K", "4e", 0.4376, 0.2112, 0.8138], ["Sn", "4e", 0.3402, 0.5078, 0.8705], ["Se", "4e", 0.1699, 0.1296, 0.4312], ["Se", "4e", 0.2426, 0.6928, 0.8781], ["Se", "4e", 0.3457, 0.0301, 0.0933]], "relaxed_in": "r²SCAN+rVV10", "starting_structure": "a calculated one from the Materials Project"}, "ground_state": {"method": "r²SCAN+rVV10", "program": "dft", "energy_above_hull_meV_per_atom": 0, "magnetic_order": "none"}, "notes_on_the_results": {"notes": ["The remaining notes are on the crystal's structure and ground state.", "Learned potentials relaxed some other structures of this formula and put them higher, and DFT didn't calculate them, so one may still be lower."]}, "run_times": {"this_property": ["r²SCAN+rVV10 single point with electric field gradients (28 atoms, 48 k-points): 29 s on 16 vCPUs (AMD EPYC)."]}}